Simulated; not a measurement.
{"formula": "KHClF", "space_group": "Ima2", "property": "effective masses", "method": {"name": "r²SCAN without spin–orbit coupling or phonons, as the bare bands' conductivity masses, averaged over each edge's carriers at 300 K", "program": "The DFT code and BoltzTraP2 26.3.1", "known_error": "We have no test on bands as narrow as its holes', whose masses depend strongly on the functional, and whose real carriers often hop as small polarons, while in our tests the electrons' masses of 12 semiconductors were 8% off HSE06's."}, "notes": ["A carrier's mass is the harmonic mean over directions.", "The distance to the next band is the least at one k-point, among the states within 0.1 eV of the edge.", "Values are capped at 50 mₑ. A heavier mass is only rough, and the interpolation's noise can make it far too light.", "Coordinates of k are in the reciprocal axes of the conventional cell.", "The remaining notes are on the crystal's structure and ground state.", "The gap of a halide in r²SCAN is typically 25 to 35% too narrow, by our tests."], "values": {"electron_mass_mₑ": 0.5, "electron_masses_by_direction_mₑ": {"along a": 0.5, "along b": 0.5, "along c": 0.51}, "electron_density_of_states_mass_mₑ": 0.5, "effective_density_of_conduction_states_at_300_K_per_cm3": 8.8e+18, "conduction_bottom_at": "Γ", "distance_to_the_next_conduction_band_eV": 2.2, "hole_mass_mₑ": 3.8, "hole_masses_by_direction_mₑ": {"along c": 1.8, "along b": 4.2, "along a": "over 50"}, "hole_density_of_states_mass_mₑ": 8.1, "effective_density_of_valence_states_at_300_K_per_cm3": 5.8e+20, "valence_top_at": "zone-boundary point k = (1, 0, 0)", "distance_to_the_next_valence_band_eV": 0.07}, "structure": {"cell": {"a": 7.486, "b": 6.419, "c": 6.455}, "sites": [["K", "4a", 0, 0, 0], ["H", "4b", 0.25, 0.0473, 0.4224], ["Cl", "4b", 0.25, 0.633, 0.1349], ["F", "4b", 0.25, 0.1512, 0.3077]], "relaxed_in": "r²SCAN", "starting_structure": "a calculated one, made by putting other elements into a structure from the Materials Project or the Crystallography Open Database and relaxing it with the learned potential PET-OMat"}, "ground_state": {"method": "r²SCAN", "program": "dft", "energy_above_hull_meV_per_atom": 22, "magnetic_order": "none"}, "notes_on_the_results": {"notes": ["The valence band comes within 0.02 eV of its top at Γ too.", "Holes, whose edge lies at the zone-boundary point k = (1, 0, 0): 1.83 mₑ along c, 4.15 along b and 600 along a, with a harmonic mean of 3.80. Their band comes within 0.02 eV of that edge at Γ, where the gap counts as direct. Their density-of-states mass, with all bands and valleys, is 8.14 mₑ. At the edge's own wavevector, the next band lies 0.15 eV lower. Among the states within 0.1 eV of the edge, that vertical distance falls to about 0.07 eV."]}, "run_times": {"this_property": ["r²SCAN single point with band energies, 3 runs (8 atoms, 4×4×4 k-mesh): from 6 s (bands at 1 k-point) to 18 s (bands at 97 k-points) on 4 vCPUs (Intel Xeon), summing to 37 s.", "r²SCAN single point with band energies, 3 runs (8 atoms, 4×4×4 k-mesh): from 4 s (bands at 287 k-points) to 18 s (bands at 320 k-points) on 16 vCPUs, summing to 26 s.", "BoltzTraP2, band interpolation and Boltzmann transport (8 atoms, 4 bands, 416 irreducible k-points): 5 s on 4 vCPUs (AMD EPYC).", "Together these used 9.7 vCPU-minutes."]}}